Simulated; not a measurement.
{"formula": "NiPdPt4", "space_group": "P4/mmm", "property": "optical response and colour of a metal", "method": {"name": "r²SCAN", "program": "dft", "known_error": "In our tests on 21 metals, its reflectance near 633 nm missed the measured one by 4 percentage points in the median, but by 19 to 28 in copper, TiN and AuAl₂, and in an earlier test by 38 in VN."}, "notes": ["The spectrum is that of independent particles, without local fields or spin–orbit coupling. The free electrons' damping isn't calculated, but taken as 0.1 eV. The transitions between bands are smeared by 0.1 eV, and their lifetimes, which would smooth peaks and dips, are left out.", "A reflectance is a flat surface's at normal incidence, and the colour is that of its mirror reflection in daylight. They and ε are means over polarisations. The film is free-standing and has that mean ε, and the sunlight is AM1.5G. The sphere is far smaller than the wavelength, and a value for a range is a mean over photon energy.", "These are the figures of the magnetic order that is given, and can change much with that order. The plasma energy and colour can be far off if the moments are false.", "The lowest plasmon is taken as the first energy at which ε₁ rises through zero with an ε₂ under 2, or under 5 if that zero is sharp.", "The remaining notes are on the crystal's structure and ground state.", "r²SCAN can give a metal moments that are too large, or that the real one lacks, and can choose the wrong order."], "caution": "The crystal's structure or ground state is in some doubt; see the notes after the results.", "values": {"unscreened_plasma_energy_of_free_electrons_eV": 6.94, "least_unscreened_plasma_energy_over_polarisations_eV": 6.24, "polarisation_of_plasmon_and_onset": "across c", "lowest_plasmon_eV": null, "interband_onset_eV": null, "reflectance_percent": {"450 nm": 67, "550 nm": 71, "633 nm": 75, "650 nm": 75}, "permittivity_at_633_nm": {"ε1": -20, "ε2": 21}, "interband_ε2": {"0.5 eV": 131, "0.75 eV": 65, "1 eV": 44, "1.25 eV": 35, "1.5 eV": 30, "2 eV": 20, "3 eV": 11, "5 eV": 4.8}, "plasmonic_quality_−ε1/ε2_at_633_nm": 0.92, "colour_CIELAB": {"L*": 88, "a*": 1, "b*": 4, "C*": 4}, "sunlight_absorbed_by_an_opaque_piece_percent": 23, "daylight_through_a_10_nm_film_percent": 20, "width_of_hyperbolic_range_eV": 0.0, "absorption_of_a_small_sphere_in_water_um2_per_um3": {"400 to 700 nm": 13, "700 to 1350 nm": 2.4}, "mean_interband_ε2_from_800_to_2500_nm": 54}, "structure": {"cell": {"a": 2.748, "c": 11.539}, "sites": [["Ni", "1a", 0, 0, 0], ["Pd", "1d", 0.5, 0.5, 0.5], ["Pt", "2g", 0, 0, 0.3266], ["Pt", "2h", 0.5, 0.5, 0.1496]], "relaxed_in": "r²SCAN", "starting_structure": "a calculated one from the Alexandria database"}, "ground_state": {"method": "r²SCAN", "program": "dft", "energy_above_hull_meV_per_atom": 13, "magnetic_order": "ferromagnetic", "kind_of_order_is_decided_in_this_method": false}, "notes_on_the_results": {"notes": ["The free electrons' plasma energy is 6.94 eV (7.3 across c and 6.2 along c). The plasmon is given for light polarised across c, where the crystal conducts best. That polarisation's ε₁ first rises through zero at 6.32 eV, but with an ε₂ of 3.8 that is too damped to count as a plasmon. With such a loss a zero counts only if its width is under a fifth of its energy, and this one's width is 4.74 eV. That polarisation has no plasmon up to 24 eV.", "For light polarised across c, the ε₂ of the transitions between bands is already over 1 at 0.3 eV, the lowest energy that is looked at, so no onset is given.", "The absorption of a small sphere of it in water has no strong, clear peak between 0.5 and 5 eV, but rises to 107 μm² per μm³ by 5 eV. The sphere's plasmon needs ε₁ near −3.5 and a small ε₂.", "The remaining notes are on the crystal's structure and ground state.", "The magnetic order is undecided, since the lowest states are too close to rank with confidence."]}, "run_times": {"this_property": ["r²SCAN single point with independent-particle optics (6 atoms, 1,296 k-points, 324-point k-mesh for the optics, 117 bands, k·p interpolation between the k-points, spin-polarised): 2.8 min on 4 vCPUs (AMD EPYC)."]}}